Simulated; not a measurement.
{"formula": "LiYNpS4", "space_group": "Imma", "property": "relaxed structure and formation energy", "method": {"name": "r²SCAN+rVV10", "program": "dft", "known_error": "On compounds of Pa to Cm in our tests, with or without rVV10, it missed over 50 measured formation enthalpies by 0.07 to 0.08 eV per atom and 147 volumes by 2.2% on average."}, "notes": ["A learned potential took the relaxation's first steps, and DFT finished it. No distortion of lower symmetry was looked for, except any that an order of spins or orbitals brings, so the crystal may be unstable against one.", "The values with spin–orbit coupling rest on a further run, with no atom moved and the spins started along c. All the others leave it out. With Pa to Cm we haven't tested the coupling's effect on the formation energy against measurement, and it can differ much between functionals and between programs.", "The hull is built from a list of measured and predicted phases of these elements, in the same method. Most of those were relaxed by a learned potential and then loosely by DFT, which in a few left the potential's cell as it was.", "In our tests the cohesive energies of 22 transition metals missed by 0.4 eV per atom on average, and a compound carries its elements' errors in proportion.", "In our tests the cohesive energies of Th to Cm missed by up to 1 eV per atom.", "A label such as S1 counts that element's sites, in the structure's order.", "The formation energy is relative to bcc Li, hcp Y (ferromagnetic in r²SCAN+rVV10, unlike the real metal; the moments lower that metal by about 40 meV per Y atom), α-Np and orthorhombic S₈.", "Our list of phases has no other structure of this formula, so none was compared.", "A partly filled 5f shell has several states in r²SCAN, and a calculation can end in one that is up to 0.1 eV per atom above the lowest, with another gap and another ranking of the magnetic orders.", "The moments on neptunium are the spins alone, without the orbital moment, which opposes the spin and is usually as large or larger. The real moments on neptunium, and their order, may be quite different, or they may vanish.", "Neptunium has no stable isotope, so this crystal is radioactive.", "With spin–orbit coupling a gap in r²SCAN+rVV10 is usually too narrow, so it needn't be nearer the real one than the gap without.", "r²SCAN+rVV10 can choose the wrong magnetic order, or give one to a crystal that really has none."], "values": {"formation_energy_eV_per_atom": -1.968, "energy_above_hull_meV_per_atom": 47, "cohesive_energy_eV_per_atom": 5.28, "band_gap_eV": 1.19, "gap_is_direct": false, "least_direct_gap_eV": 1.25, "density_g_per_cm3": 4.4, "volume_Å3_per_atom": 24.85, "magnetic_order": "antiferromagnetic", "kind_of_order_is_decided_in_this_method": true, "net_moment_μB_per_formula_unit": 0.0, "formation_energy_with_spin_orbit_eV_per_atom": -1.965, "band_gap_with_spin_orbit_eV": 1.07, "dimensions_of_bonding": 3, "is_polar": false, "nearest_neighbours_Å": {"Li–S": 2.52, "Np–S": 2.68, "Y–S": 2.73}, "neighbours": {"Li": "4 S (2 at 2.52 and 2 at 2.58 Å) [LiS₄ tetrahedron]", "Y": "6 S (4 at 2.73 and 2 at 2.74 Å) [YS₆ octahedron, angles 86 to 94°]", "Np": "6 S (2 at 2.68 and 4 at 2.71 Å) [NpS₆ octahedron, angles 85 to 95°]", "S1": "1 Li at 2.52 Å, 1 Np at 2.68 Å and 2 Y at 2.73 Å", "S2": "1 Li at 2.58 Å, 2 Np at 2.71 Å and 1 Y at 2.74 Å"}, "shortest_distances_of_other_pairs_Å": {"Y–Y": 3.91, "Y–Np": 3.94}, "lowest_mixture_of_other_formulas": [{"formula": "LiYS2", "space_group": "R-3m", "share_of_atoms": 0.571, "formation_energy_eV_per_atom": -2.136, "structure_is_from": "the Materials Project"}, {"formula": "Np3S5", "space_group": "Pnma", "share_of_atoms": 0.286, "formation_energy_eV_per_atom": -2.07, "structure_is_from": "the Materials Project"}, {"formula": "NpS3", "space_group": "P2_1/m", "share_of_atoms": 0.143, "formation_energy_eV_per_atom": -1.421, "structure_is_by_analogy": true}], "energy_above_that_mixture_meV_per_atom": 47}, "structure": {"cell": {"a": 7.825, "b": 8.01, "c": 11.103}, "sites": [["Li", "4e", 0, 0.25, 0.6337], ["Y", "4c", 0.25, 0.25, 0.25], ["Np", "4a", 0, 0, 0], ["S", "8h", 0, 0.013, 0.2411], ["S", "8i", 0.2342, 0.25, 0.0036]], "relaxed_in": "r²SCAN+rVV10", "before_relaxation": {"source": "a calculated one from the Alexandria database", "space_group": "Imma", "cell": {"a": 7.891, "b": 8.006, "c": 11.164}, "sites": [["Li", "4e", 0, 0.25, 0.6326], ["Y", "4c", 0.25, 0.25, 0.25], ["Np", "4a", 0, 0, 0], ["S", "8h", 0, 0.0126, 0.2396], ["S", "8i", 0.2305, 0.25, 0.0039]]}}, "notes_on_the_results": {"notes": ["Through its 4 S, Li shares corners with 6 Y and 6 Np. Through its 6 S, Y shares edges with 2 Y and 4 Np, and corners with 6 Li. Through its 6 S, Np shares edges with 4 Y and 2 Np, and corners with 6 Li.", "Its gap is called direct or indirect in the zone of the magnetic cell, which is twice as large as the crystal's primitive cell and folds its bands. r²SCAN puts the filled 5f levels of neptunium too high and the empty ones too low, so the real gap may be much wider than r²SCAN's."]}, "run_times": {"relaxation_and_ground_state": ["The learned potential PET-OMat, first guess at the structure, which DFT may not use (14 atoms): 7 s on 4 vCPUs (AMD EPYC).", "r²SCAN+rVV10 single point, 4 runs (14 atoms): from 28 s (45 k-points, light settings) to 3.0 min (45 k-points, spin-polarised, light settings) on 4 vCPUs (Intel Xeon), summing to 7.3 min.", "r²SCAN+rVV10 single point, 10 runs (spin-polarised): from 31 s to 4.0 min (both of those: 28 atoms, 24 k-points, light settings) on 16 vCPUs, summing to 16 min.", "r²SCAN+rVV10 relaxation (14 atoms, 72 k-points, spin-polarised, 5 steps): 3.0 min on 16 vCPUs (Intel Xeon).", "r²SCAN+rVV10 single point with band energies, 3 runs (28 atoms, spin-polarised): from 88 s (15 k-points, bands at 10 k-points) to 5.0 min (64 k-points, bands at 58 k-points) on 16 vCPUs, summing to 8.1 min.", "r²SCAN+rVV10+SOC single point with band energies, 2 runs (28 atoms, 15 k-points): 3.7 min (bands at 10 k-points) and 55 min (with a search for the band edges over many further k-points) on 16 vCPUs.", "Together these used 23 vCPU-hours."]}}